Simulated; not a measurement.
{"formula": "V3B2", "space_group": "P4/mbm", "property": "dilute substitutional solute", "of": {"solute": "S"}, "method": {"name": "r²SCAN supercell, relaxed in a fixed cell and corrected for its strain", "program": "dft", "known_error": "In pure non-magnetic metals, plain r²SCAN missed 22 measured heats of solution by 0.13 eV on average and up to 0.5, 32 changes of volume by 0.6 Å³ and up to 3.8, with transition metals' the worst, and 18 bindings with a vacancy by 0.07 eV and up to 0.2, and all three heats at saturation were 0.3 to 0.7 eV too high; no compound was checked."}, "notes": ["One atom of S took the place of one of B or V in a supercell of 80 atoms that repeats every 10.1 Å, and the atoms were relaxed in the fixed cell. Each of three unlike sites was calculated.", "An element's sites are numbered in the order in which the structure lists them."], "structure": {"cell": {"a": 5.701, "c": 3.007}, "sites": [["V", "2a", 0, 0, 0], ["V", "4h", 0.1783, 0.6783, 0.5], ["B", "4g", 0.3892, 0.8892, 0]], "relaxed_in": "r²SCAN", "starting_structure": "a measured one from the Crystallography Open Database"}, "values": {"replaces": "B", "heat_of_solution_from_its_element_eV": -1.62, "chemical_potential_of_the_replaced_atom_for_that_heat_from_its_element_eV": -1.99, "heat_of_solution_at_saturation_eV": 1.09, "change_of_volume_Å3_per_solute_atom": 5.3}, "ground_state": {"method": "r²SCAN", "program": "dft", "energy_above_hull_meV_per_atom": 0, "magnetic_order": "none"}, "notes_on_the_results": {"notes": ["Its heat of solution on B is −1.62 eV, counted from orthorhombic S₈ (space group Fddd), so dissolving it gives off heat. That is for the growth of the host that favours the solute most, with a chemical potential, counted from the element at 0 K, of −1.99 eV for B, in equilibrium with elemental V. The heat would be 2.74 eV on V1 and 3.83 eV on V2, in the growth that favours each. So those differences needn't be site preferences. The S prefers the site of B to that of V1 by 4.67 eV where the host is grown poorest in B, and the site of B to that of V1 by 3.90 eV where it is poorest in V. At saturation the heat on B is 1.09 eV, with chemical potentials, counted from the elements at 0 K, of −2.49 eV for S and −1.77 eV for B, in equilibrium with solid VS from the Materials Project and solid V₅B₂S (structure by analogy). That heat depends on how stable solid V₅B₂S really is, for which only a predicted structure was used. The higher the heat at saturation, the less dissolves.", "With the S on B, relaxing moves the nearest atom, B, by 0.15 Å outwards. The S ends 0.06 Å off the site, and as nearest neighbours has 1 B at 1.99 Å and 8 V at 2.30 to 2.33 Å. By the cell's stress and the host's bulk modulus, each atom of S would swell the crystal by 5.3 Å³, or 55% of a mean atom's volume. For the fixed cell's strain, 0.02 eV has been taken off its energy there. This state has no moments, and no run started with one on the solute.", "On V1 the S would change the volume by −1.1 Å³, and has 4 B at 2.43 Å and 8 V at 2.58 Å. On V2 it would change the volume by +3.0 Å³, ends 0.77 Å off the site, and has 2 B at 1.91 Å.", "No site between the atoms was calculated. Each cell was relaxed again after the S had been pushed 0.3 Å off its place, so that no symmetry could hold it. That gained no more than 0.02 eV. A lower form may still have been missed. Zero-point motion and the entropy of vibrations are left out."]}, "run_times": {"this_property": ["Choice of a supercell: 3 s on 16 vCPUs (AMD EPYC).", "r²SCAN single point, 3 runs (10 atoms, 1,536 k-points): 16 to 19 s each on 4 vCPUs (AMD EPYC), summing to 54 s.", "r²SCAN single point, 6 runs (80 atoms): from 32 s (3×3×3 k-mesh, spin-polarised) to 2.1 min (192 k-points) on 16 vCPUs (AMD EPYC), summing to 8.0 min.", "r²SCAN relaxation in a fixed cell, 9 runs (80 atoms, 3×3×3 k-mesh): from 20 s (4 steps) to 2.1 min (7 steps) on 16 vCPUs (AMD EPYC), summing to 9.7 min.", "Together these used 4.8 vCPU-hours.", "Its runs, timed or not, include those on the perfect crystal, but not any shared ones behind its elements' energies and its competing phases."]}}